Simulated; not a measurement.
{"formula": "Hf(CN2)2", "space_group": "Pbcn", "property": "dielectric response", "method": {"name": "r²SCAN perturbation theory, at 0 K", "program": "dft", "known_error": "In our tests against measurements, in r²SCAN, electronic permittivities under 5, in transition metals' compounds, were typically 10% off (4 crystals), and static ones under 20 were 4% off (85, mostly measured at room temperature)."}, "notes": ["The indices and the reflectance, at normal incidence, hold well below the gap and above the vibrations, and the polarisability is by Clausius and Mossotti's relation. A single permittivity is a mean over directions, and the single index and the reflectance follow from the mean electronic permittivity. The principal indices are listed lowest first, and the birefringence is their spread.", "Tensors have x along a and y in the plane of a and b, and a Born tensor is that of the atom at its site's listed position, with a row for each direction of the field. An element's sites are numbered in the structure's order.", "The listed frequencies are harmonic, at Γ and transverse, with each degenerate set given once. Stability away from Γ wasn't calculated.", "The values leave out spin–orbit coupling.", "The remaining notes are on the crystal's structure and ground state.", "The gap in r²SCAN is typically 20 to 30% too narrow, by our tests."], "caution": "Some of these results are doubtful; see the notes after them.", "structure": {"cell": {"a": 9.234, "b": 8.236, "c": 5.945}, "sites": [["Hf", "4c", 0, 0.1135, 0.25], ["C", "8d", 0.2353, 0.1449, 0.6118], ["N", "8d", 0.1208, 0.0744, 0.5607], ["N", "8d", 0.1546, 0.2872, 0.1579]], "relaxed_in": "r²SCAN", "starting_structure": "a calculated one from the Open Quantum Materials Database"}, "values": {"static_permittivity": 11.7, "electronic_permittivity": 4.11, "ionic_permittivity": 7.57, "refractive_index": 2.03, "principal_refractive_indices": [1.763, 1.917, 2.352], "birefringence": 0.59, "reflectance_below_the_gap": 0.115, "electronic_polarisability_Å3_per_formula_unit": 13.7, "static_permittivity_tensor": [[17.4, 0, 0], [0, 10.1, 0], [0, 0, 7.52]], "electronic_permittivity_tensor": [[5.53, 0, 0], [0, 3.68, 0], [0, 0, 3.11]], "born_charges_e": [{"site": "Hf", "mean": 6.5, "tensor": [[8.1, 0, -0.05], [0, 6.15, 0], [-0.51, 0, 5.24]]}, {"site": "C", "mean": 2.26, "tensor": [[4.56, 2.47, 1.21], [2.63, 1.59, 0.75], [1.43, 0.8, 0.64]]}, {"site": "N1", "mean": -3.01, "tensor": [[-4.32, -1.72, -1.17], [-1.98, -2.4, 0.21], [-1.04, 0.16, -2.31]]}, {"site": "N2", "mean": -2.5, "tensor": [[-4.29, -2.59, 1.09], [-2.27, -2.26, 0.63], [1.22, 0.85, -0.95]]}], "infrared_active_frequencies_cm-1": [60, 84, 135, 162, 169, 171, 174, 212, 226, 237, 266, 323, 328, 350, 361, 399, 496, 606, 609, 615, 650, 664, 690, 1384, 1388, 1390, 2099, 2116, 2159], "permittivity_that_each_adds": [0.09, 0.0, 0.16, 0.94, 0.32, 0.01, 0.84, 0.29, 0.05, 0.22, 0.11, 2.14, 1.0, 0.44, 0.23, 0.05, 0.0, 0.01, 0.04, 0.0, 0.1, 0.0, 0.04, 0.01, 0.0, 0.0, 0.03, 0.32, 0.11], "other_optical_frequencies_cm-1": [86, 94, 106, 107, 110, 125, 132, 135, 136, 139, 154, 165, 174, 174, 202, 202, 212, 222, 232, 238, 272, 272, 377, 379, 382, 401, 404, 408, 416, 426, 484, 493, 605, 606, 609, 613, 620, 657, 661, 669, 671, 687, 1389, 1391, 1396, 1402, 1415, 2092, 2120, 2127, 2156, 2312], "highest_polar_longitudinal_frequency_cm-1": 2301}, "ground_state": {"method": "r²SCAN", "program": "dft", "energy_above_hull_meV_per_atom": 25, "magnetic_order": "none"}, "notes_on_the_results": {"notes": ["The k-mesh may be coarse for the vibrations. It wasn't refined further, since a small error in their forces would change the static permittivity by under 4%.", "Of the 7.57 that the ions add to the mean permittivity, 2.14 comes from the vibration at 323 cm⁻¹ (kinetic energy 61% N, 23% C and 16% Hf), 1.00 from that at 328 cm⁻¹ (68% N, 21% C and 11% Hf) and 0.94 from that at 162 cm⁻¹ (60% N, 22% C and 18% Hf). The lowest vibration that adds 0.1 or more is at 135 cm⁻¹ (79% N and 14% C), and adds 0.16. The polar vibrations' mean frequency, weighted by what each adds and taken over inverse squares, is 238 cm⁻¹. That leaves out those under 135 cm⁻¹, which together add only 0.09.", "The lowest optical vibration's kinetic energy is 74% Hf and 24% N, and the highest one's 67% C and 33% N.", "The structure's symmetry forbids piezoelectricity."]}, "run_times": {"this_property": ["r²SCAN DFPT Γ-point phonons, permittivity and Born charges with their ground state (28 atoms, 24 k-points, further k-points of its own for the field's response): 6 s on one H100 GPU."]}}